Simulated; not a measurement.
{"formula": "Cs2RbRhCl6", "space_group": "Fm-3m", "property": "refractive index and optical absorption", "method": {"name": "r²SCAN+rVV10 by independent particles, moved to HSE06's gap, without excitons, local fields, phonons or spin–orbit coupling", "program": "dft", "known_error": "In our tests on 54 crystals with direct gaps over 1.2 eV, it missed the refractive index measured below the gap by 3% on average, while Abbe numbers were about a quarter too high, and absorption near the edge was often only half the measured."}, "notes": ["If this gap lies between the filled and the empty d levels of Rh, excitations within that shell can absorb light far below it.", "The onsets share the error of HSE06's gap. In our tests on 13 compounds of Ru, Rh or Os without moments, to which it gave under 2.3 eV, HSE06's gap was always wider than the measured one, by 0.35 eV on average.", "The remaining notes are on the crystal's structure and ground state.", "In our tests on compounds of Rh, Ir, Pd, Pt or Au with oxygen or a halogen, the gap in r²SCAN+rVV10 was typically 30 to 50% narrower than HSE06's, which may itself be too wide."], "caution": "Some of these results are doubtful; see the notes after them.", "structure": {"cell": {"a": 10.718}, "sites": [["Cs", "8c", 0.25, 0.25, 0.25], ["Rb", "4a", 0, 0, 0], ["Rh", "4b", 0.5, 0.5, 0.5], ["Cl", "24e", 0.2815, 0, 0]], "relaxed_in": "r²SCAN+rVV10", "starting_structure": "a calculated one from the Alexandria database"}, "values": {"refractive_index_at_long_wavelengths": 1.76, "electronic_permittivity": 3.11, "refractive_index_at_589_nm": 1.8, "abbe_number": 29, "onset_of_direct_absorption_at_1_per_μm_eV": 4.97, "onset_above_band_gap_eV": 1.42, "onset_of_direct_absorption_at_10_per_μm_eV": 5.13, "direct_absorption_at_589_nm_per_μm": 0, "efficiency_of_an_ideal_solar_cell_0.5_μm_thick_by_direct_absorption_percent": 0.2}, "ground_state": {"method": "r²SCAN+rVV10", "program": "dft", "energy_above_hull_meV_per_atom": 12, "magnetic_order": "none"}, "notes_on_the_results": {"notes": ["Every transition is moved up by 1.37 eV, which makes the least direct gap 3.54 eV, as in HSE06. That is also its band gap.", "The transition across r²SCAN+rVV10's least direct gap, at X, is forbidden or nearly so: its Kane energy 2|p|²/m is under 0.01 eV. The first transition at that point whose mean Kane energy is 1 eV or more lies 1.71 eV higher.", "Direct absorption that is under 1 per μm, but can still matter in a thick piece, begins at the least direct gap of 3.54 eV.", "Up to 11 eV, the mean ε₂, smoothed by 0.1 eV, has peaks of 5.6 at 5.3 eV, 6.4 at 6.8 eV and 3.5 at 9.6 eV.", "Spin–orbit coupling, which is left out, narrows the band gap by 0.08 eV, and may move the onsets by as much."]}, "run_times": {"this_property": ["HSE06 single point with band energies (10 atoms, 3×3×3 k-mesh, bands at 3 k-points): 9 s on 16 vCPUs (Intel Xeon).", "r²SCAN+rVV10 single point with independent-particle optics (10 atoms, 4×4×4 k-mesh, 102 bands, k·p interpolation between the k-points): 26 s on 4 vCPUs (Intel Xeon).", "r²SCAN+rVV10 single point with independent-particle optics (10 atoms, 4×4×4 k-mesh, 1 k-point for the optics, 25 empty bands): 19 s on 4 vCPUs (Intel Xeon).", "Together these used 5.4 vCPU-minutes."]}}